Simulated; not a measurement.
{"formula": "MnTa2Se6", "space_group": "C2/m", "property": "relaxed structure and formation energy", "method": {"name": "r²SCAN+rVV10", "program": "dft", "known_error": "On layered crystals in our tests, it missed measured formation enthalpies by 0.08 eV per atom and volumes by 1.9% on average. Its competing phases and elements may have used one too. Put on one zero, their energies agreed within 0.13 meV per atom in nine of ten, but about one magnetic run in fifty ended in another state."}, "notes": ["A learned potential took the relaxation's first steps, and DFT finished it. No distortion of lower symmetry was looked for, except any that an order of spins or orbitals brings, so the crystal may be unstable against one.", "The values with spin–orbit coupling rest on a further run, with no atom moved and the spins started along c. All the others leave it out.", "The hull is built from a list of measured and predicted phases of these elements, in the same method. Most of those were relaxed by a learned potential and then loosely by DFT, which in a few left the potential's cell as it was.", "In our tests the cohesive energies of 22 transition metals missed by 0.4 eV per atom on average, and a compound carries its elements' errors in proportion.", "The states at the Fermi level are averaged over about 0.1 eV.", "A label such as Se1 counts that element's sites, in the structure's order.", "The formation energy is relative to antiferromagnetic δ-Mn (lower in r²SCAN+rVV10 than its usual form), bcc Ta and trigonal Se.", "Without a U, r²SCAN+rVV10 can turn an insulating sulfide or selenide with moments into a metal, as r²SCAN did GaV₄S₈ in our tests, though most such metals had no gap in HSE06 either.", "r²SCAN+rVV10 can give a metal moments that are too large, or that the real one lacks, and can choose the wrong order."], "caution": "Some of these results are doubtful; see the notes after them.", "values": {"formation_energy_eV_per_atom": -0.828, "energy_above_hull_meV_per_atom": 30, "cohesive_energy_eV_per_atom": 4.87, "band_gap_eV": 0.0, "states_at_fermi_level_per_eV_per_atom": 0.4, "unenhanced_sommerfeld_coefficient_mJ_per_K2_per_mol_of_atoms": 0.93, "density_g_per_cm3": 7.49, "volume_Å3_per_atom": 21.95, "magnetic_order": "ferromagnetic", "kind_of_order_is_decided_in_this_method": false, "net_moment_μB_per_formula_unit": 3.68, "formation_energy_with_spin_orbit_eV_per_atom": -0.827, "band_gap_with_spin_orbit_eV": 0.0, "states_at_fermi_level_with_spin_orbit_per_eV_per_atom": 0.41, "dimensions_of_bonding": 2, "is_polar": false, "nearest_neighbours_Å": {"Mn–Se": 2.5, "Ta–Se": 2.58}, "neighbours": {"Mn": "6 Se (4 at 2.50 and 2 at 2.51 Å) [MnSe₆ octahedron]", "Ta": "6 Se (1 at 2.58, 4 at 2.59 and 1 at 2.61 Å) and 2 Ta at 3.32 Å [TaSe₆ octahedron, angles 86 to 100°]", "Se1": "3 Ta (1 at 2.58 and 2 at 2.59 Å)", "Se2": "1 Mn at 2.51 Å and 2 Ta at 2.59 Å", "Se3": "2 Mn at 2.50 Å and 1 Ta at 2.61 Å"}, "shortest_distances_of_other_pairs_Å": {"Mn–Mn": 3.52, "Mn–Ta": 3.65}, "lowest_mixture_of_other_formulas": [{"formula": "TaSe3", "space_group": "P2_1/m", "share_of_atoms": 0.444, "formation_energy_eV_per_atom": -0.762, "structure_is_from": "the Materials Project"}, {"formula": "TaSe2", "space_group": "P6_3/mmc", "share_of_atoms": 0.333, "formation_energy_eV_per_atom": -0.938, "structure_is_from": "the Materials Project"}, {"formula": "MnSe", "space_group": "P6_3/mmc", "share_of_atoms": 0.222, "formation_energy_eV_per_atom": -0.93, "structure_is_from": "the Materials Project"}], "energy_above_that_mixture_meV_per_atom": 30}, "structure": {"cell": {"a": 13.77, "b": 3.522, "c": 8.551, "beta": 107.68}, "sites": [["Mn", "2a", 0, 0, 0], ["Ta", "4i", 0.3281, 0, 0.6508], ["Se", "4i", 0.132, 0, 0.5432], ["Se", "4i", 0.1893, 0, 0.1365], ["Se", "4i", 0.4772, 0, 0.1928]], "relaxed_in": "r²SCAN+rVV10", "before_relaxation": {"source": "a calculated one from the Alexandria database", "space_group": "C2/m", "cell": {"a": 14.747, "b": 3.514, "c": 8.749, "beta": 111.2}, "sites": [["Mn", "2a", 0, 0, 0], ["Ta", "4i", 0.3263, 0, 0.6489], ["Se", "4i", 0.1371, 0, 0.5413], ["Se", "4i", 0.1816, 0, 0.1351], ["Se", "4i", 0.4835, 0, 0.1899]]}}, "notes_on_the_results": {"notes": ["Through its 6 Se, Mn shares edges with 2 Mn and 4 Ta. Through its 6 Se, Ta shares edges with 2 Mn and 4 Ta.", "The strongest bonds, judged by their lengths, form layers, and the shortest contact between those is Se–Se at 3.48 Å.", "Another structure of this formula, one from Alexandria in space group C2/m too, lies 1 meV per atom above the crystal, which counts as a tie, and its volume is about 6% larger.", "The magnetic order is undecided, since the lowest states are too close to rank with confidence."]}, "run_times": {"relaxation_and_ground_state": ["The learned potential PET-OMat, first guess at the structure, which DFT may not use (9 atoms): 10 s on 4 vCPUs (Intel Xeon).", "r²SCAN+rVV10 single point, 18 runs (spin-polarised): from 6 s (9 atoms, 60 k-points) to 89 s (36 atoms, 72 k-points, light settings) on 16 vCPUs (AMD EPYC), summing to 7.9 min.", "r²SCAN+rVV10 relaxation, 10 runs (spin-polarised): from 31 s (9 atoms, 480 k-points, 6 steps) to 1.8 min (18 atoms, 135 k-points, 9 steps) on 16 vCPUs, summing to 9.8 min.", "r²SCAN+rVV10 single point with band energies (9 atoms, 648 k-points, bands at 320 k-points, spin-polarised): 42 s on 16 vCPUs (AMD EPYC).", "r²SCAN+rVV10 single point with density of states (9 atoms, 135 k-points, 1,080-point k-mesh for the density of states, spin-polarised): 28 s on 16 vCPUs (AMD EPYC).", "r²SCAN+rVV10+SOC single point with density of states (9 atoms, 135 k-points, 1,080-point k-mesh for the density of states): 3.8 min on 16 vCPUs (AMD EPYC).", "Together these used 6.1 vCPU-hours."]}}